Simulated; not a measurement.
{"formula": "KMnSnI5", "space_group": "C2/c", "property": "magnetocrystalline anisotropy and orbital moments", "method": {"name": "r²SCAN with spin–orbit coupling, in the projected form, by second variation", "program": "dft", "known_error": "On insulators with first-row d³ or high-spin d⁵ ions in our tests, it missed the measured anisotropy by up to 0.35 meV per magnetic atom. On eight of those in the DFT code, second variation missed by up to 0.13 meV, which was half of that crystal's measured value, and gave the wrong sign for one with a tiny anisotropy. r²SCAN has no unique form for spins that can tilt. On 60 random magnets with small cells, in the DFT code but with older PAW data and coarser k-meshes, the spin–orbit part in its multicollinear form, which we trust less, differed from the projected form's by a median of 21%, and had the other sign for 6. In the projected form, second variation came within 10% of self-consistent runs for 56 of the 58 of those that had both."}, "notes": ["These values belong to the calculated collinear order, which may well not be the real one, and another order would have others.", "Spin–orbit coupling is added to the collinear state by second variation. In r²SCAN the spin moments within atomic spheres are Mn ±4.44 μB. This calculation leaves out the U, so its moments and gap differ from the ground state's. Without spin–orbit coupling, and on a rough k-mesh, the gap is about 2.3 eV.", "The anisotropy is for 0 K, and includes the dipolar energy. We haven't tested the orbital moments against measurements.", "An element's sites are numbered as they come in the structure.", "The remaining notes are on the crystal's structure and ground state.", "In our tests on five chlorides and bromides, the gap in r²SCAN with a U was up to 1.5 eV too narrow.", "With spin–orbit coupling a gap in r²SCAN+U+rVV10 is usually too narrow, so it needn't be nearer the real one than the gap without.", "r²SCAN+U+rVV10 can choose the wrong magnetic order, or give one to a crystal that really has none."], "caution": "Some of these results are doubtful; see the notes after them.", "structure": {"cell": {"a": 10.123, "b": 13.364, "c": 11.092, "beta": 113.36}, "sites": [["K", "4e", 0, 0.3591, 0.25], ["Mn", "4e", 0, 0.6828, 0.25], ["Sn", "4a", 0, 0, 0], ["I", "4e", 0, 0.099, 0.25], ["I", "8f", 0.1372, 0.209, 0.6283], ["I", "8f", 0.1774, 0.4332, 0.9532]], "relaxed_in": "r²SCAN+U+rVV10 (U = 1.7 eV on Mn)", "starting_structure": "a calculated one from the Alexandria database"}, "values": {"anisotropy_constant_MJ_per_m3": 0.012, "anisotropy_energy_meV_per_magnetic_atom": 0.025, "easy_axis": "[1 0 0.24]", "hard_axis": "[0.17 0 1]", "direction_is_clear_of_the_known_error": false, "orbital_moments_μB": {"spins along [1 0 0.24]": {"Mn": 0.03, "I2": 0.001, "I3": 0.003}, "spins along b": {"Mn": 0.029, "I2": 0.003, "I3": 0.001}}}, "ground_state": {"method": "r²SCAN+U+rVV10", "program": "dft", "energy_above_hull_meV_per_atom": 58, "magnetic_order": "antiferromagnetic"}, "notes_on_the_results": {"notes": ["In the calculated order, spins are opposed in all of the Mn–Mn pairs at 6.11 Å and in all at 7.39 Å. The real crystal's pattern can be another.", "The easiest direction comes out as [1 0 0.24]. Spins along b cost 0.0250 meV per magnetic atom more, and along [0.17 0 1], the hardest, 0.1762. The barrier between the first two is K = 0.0116 MJ/m³, to within about 0.0003 from the k-points and their smearing. K is less than semilocal functionals usually miss by in an insulator, so which direction is easier isn't settled.", "In meV per magnetic atom, the energy along b less that along [1 0 0.24] is made of +0.0288 from spin–orbit coupling in second variation and −0.0038 from the dipolar fields between the atoms (without a sample's shape). Half the change in each element's spin–orbit energy is K +0.0000, Mn +0.0438, Sn −0.0093, I −0.0058. That splits what two elements cause together equally between them, and would add up to the first part if second order were exact.", "Orbital moments are means over a site's atoms, projected on orthogonalised (Löwdin) atomic orbitals, in second variation, and positive where parallel to the atom's spin.", "The dipolar part is summed over the spin density of the run without spin–orbit coupling. It leaves out each atom's field on itself, taking an atom to be all the points that lie nearest to it. With touching spheres as the atoms, it would be −0.0035 meV per magnetic atom, in place of −0.0038.", "In its projected form, r²SCAN sees the spin density only along the direction that is being tested, so a tilt of the spins away from that direction has no exchange field.", "The finest k-mesh has 144 points, with a smearing of 0.05 eV. The directions are compared by their free energies at that smearing. The PAW data and the cutoff, of 528 eV, are the defaults of the DFT code."]}, "run_times": {"this_property": ["r²SCAN single point (16 atoms, 18 k-points, spin-polarised): 31 s on 8 vCPUs (Intel Xeon).", "NumPy and SciPy, dipolar sum over the spin density: 17 s on 8 vCPUs (Intel Xeon).", "r²SCAN single point with force-theorem magnetic anisotropy, continued from the converged state, 2 runs (16 atoms, 18 k-points, spin-polarised): 67 s and 3.4 min (144-point k-mesh for the non-self-consistent bands) on 8 vCPUs (Intel Xeon).", "Together these used 43 vCPU-minutes."]}}